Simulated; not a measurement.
{"formula": "Ca2CrTaO6", "space_group": "I4/m", "property": "band gap", "method": {"name": "HSE06, without phonons or spin–orbit coupling, but for the values that name the coupling", "program": "dft", "known_error": "In our tests on 44 magnetic insulators of 3d metals, HSE06 missed the measured gap, mostly an edge of absorption, by 0.7 eV on average, and was usually too wide."}, "notes": ["Whether the gap is direct is judged in the zone of the magnetic cell, which is twice as large as the crystal's primitive cell and folds its bands.", "Excitations within a partly filled d shell can absorb light far below this gap.", "That is with the moments along c, and is only an estimate, since a magnet's band edges may be other states in the two methods.", "The remaining notes are on the crystal's structure and ground state.", "r²SCAN+U can choose the wrong magnetic order, or give one to a crystal that really has none."], "caution": "The crystal's structure or ground state is in some doubt; see the notes after the results.", "structure": {"cell": {"a": 5.425, "c": 7.851}, "sites": [["Ca", "4d", 0, 0.5, 0.25], ["Cr", "2a", 0, 0, 0], ["Ta", "2b", 0, 0, 0.5], ["O", "4e", 0, 0, 0.2496], ["O", "8h", 0.1885, 0.3118, 0]], "relaxed_in": "r²SCAN+U (U = 1 eV on Cr)", "starting_structure": "a calculated one from the Open Quantum Materials Database"}, "values": {"band_gap_eV": 4.05, "gap_type": "indirect", "least_direct_gap_eV": 4.39, "band_gap_with_spin_orbit_eV": 4.04, "sizes_of_the_largest_moments_within_atomic_spheres_μB": {"Cr": 2.4}}, "ground_state": {"method": "r²SCAN+U", "program": "dft", "energy_above_hull_meV_per_atom": 27, "band_gap_eV": 2.69, "band_gap_with_spin_orbit_eV": 2.69, "magnetic_order": "antiferromagnetic"}, "notes_on_the_results": {"notes": ["The gap with spin–orbit coupling is HSE06's, less the 0.01 eV that the coupling takes from the gap in r²SCAN+U on this structure.", "The remaining notes are on the crystal's structure and ground state.", "The crystal lies 27 meV per atom above another structure of this formula, one from the Materials Project in space group P2_1/c."]}, "run_times": {"this_property": ["HSE06 single point with band energies (20 atoms, 32 k-points, bands at 1 k-point, spin-polarised): 20 s on 16 vCPUs (AMD EPYC)."]}}